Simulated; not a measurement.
{"formula": "K3Sb(NO3)3F3", "space_group": "Cmc2_1", "property": "infrared spectrum", "method": {"name": "r²SCAN, from the harmonic vibrations at Γ and the Born charges", "program": "dft", "known_error": "In our tests of r²SCAN on 200 measured infrared and Raman lines of 41 crystals, half of the frequencies were within 1.6% and nine in ten within 7%, soft ones worst, but no intensity was compared with a measurement."}, "notes": ["By symmetry, the optical modes are 26A2, seen in Raman spectra alone; and 30A1 + 25B1 + 30B2, seen in both Raman and infrared spectra.", "Only a few kinds of bond are examined in naming a mode's motion, so it may also stretch others.", "The lines are at their harmonic, transverse frequencies, and a negative one is imaginary. Stability away from Γ wasn't calculated. Intensities are areas, averaged over directions and for a mole of the formula as it's written. A relative one has the largest as 100, and is null where symmetry forbids the line. Brackets give the direction of the field that is absorbed. Only the main shares of the kinetic energy are given.", "The values leave out spin–orbit coupling.", "The remaining notes are on the crystal's structure and ground state.", "The gap in r²SCAN is typically 20 to 30% too narrow, by our tests."], "caution": "Some of these results are doubtful; see the notes after them.", "values": {"infrared_active_lines": 85, "strongest_line_cm-1": null, "as_calculated_for_the_unstable_structure": {"strongest_line_cm-1": 1332, "its_intensity_km_per_mol": 1539, "total_intensity_km_per_mol": 7174, "highest_polar_longitudinal_frequency_cm-1": 1480, "lines": [{"frequency_cm-1": -45, "symmetry": "A2", "relative_intensity": null, "raman_active": true, "kinetic_energy": "O 82%", "motion": "turns NO₃ groups"}, {"frequency_cm-1": -40, "symmetry": "B1 (∥ a)", "relative_intensity": 0, "raman_active": true, "kinetic_energy": "O 82%", "motion": "turns NO₃ groups"}, {"frequency_cm-1": 41, "symmetry": "A1 (∥ c)", "relative_intensity": 0, "raman_active": true, "kinetic_energy": "O 28%, Sb 27%, F 24%"}, {"frequency_cm-1": 48, "symmetry": "A2", "relative_intensity": null, "raman_active": true, "kinetic_energy": "O 82%", "motion": "turns NO₃ groups"}, {"frequency_cm-1": 53, "symmetry": "B1 (∥ a)", "relative_intensity": 0, "raman_active": true, "kinetic_energy": "O 86%", "motion": "turns NO₃ groups"}, {"frequency_cm-1": 55, "symmetry": "A1 (∥ c)", "relative_intensity": 0, "raman_active": true, "kinetic_energy": "O 62%"}, {"frequency_cm-1": 56, "symmetry": "B2 (∥ b)", "relative_intensity": 2, "raman_active": true, "kinetic_energy": "O 69%"}, {"frequency_cm-1": 60, "symmetry": "A1 (∥ c)", "relative_intensity": 0, "raman_active": true, "kinetic_energy": "O 55%, K 28%", "motion": "shifts NO₃ groups"}, {"frequency_cm-1": 61, "symmetry": "A2", "relative_intensity": null, "raman_active": true, "kinetic_energy": "Sb 37%, O 26%, F 23%"}, {"frequency_cm-1": 61, "symmetry": "B2 (∥ b)", "relative_intensity": 0, "raman_active": true, "kinetic_energy": "Sb 49%, O 25%, F 17%"}, {"frequency_cm-1": 72, "symmetry": "B1 (∥ a)", "relative_intensity": 1, "raman_active": true, "kinetic_energy": "K 33%, O 31%, Sb 20%"}, {"frequency_cm-1": 75, "symmetry": "A1 (∥ c)", "relative_intensity": 0, "raman_active": true, "kinetic_energy": "O 36%, Sb 30%, K 22%"}, {"frequency_cm-1": 75, "symmetry": "A2", "relative_intensity": null, "raman_active": true, "kinetic_energy": "O 55%, K 23%"}, {"frequency_cm-1": 84, "symmetry": "A2", "relative_intensity": null, "raman_active": true, "kinetic_energy": "O 46%, K 26%"}, {"frequency_cm-1": 85, "symmetry": "B1 (∥ a)", "relative_intensity": 2, "raman_active": true, "kinetic_energy": "O 57%, K 25%"}, {"frequency_cm-1": 85, "symmetry": "B2 (∥ b)", "relative_intensity": 0, "raman_active": true, "kinetic_energy": "O 46%, F 20%, K 17%"}, {"frequency_cm-1": 86, "symmetry": "A1 (∥ c)", "relative_intensity": 0, "raman_active": true, "kinetic_energy": "K 42%, O 39%"}, {"frequency_cm-1": 88, "symmetry": "A2", "relative_intensity": null, "raman_active": true, "kinetic_energy": "O 46%, K 41%"}, {"frequency_cm-1": 91, "symmetry": "B1 (∥ a)", "relative_intensity": 2, "raman_active": true, "kinetic_energy": "O 54%, K 30%"}, {"frequency_cm-1": 92, "symmetry": "B2 (∥ b)", "relative_intensity": 0, "raman_active": true, "kinetic_energy": "O 54%"}, {"frequency_cm-1": 95, "symmetry": "A2", "relative_intensity": null, "raman_active": true, "kinetic_energy": "K 54%, O 36%"}, {"frequency_cm-1": 97, "symmetry": "B2 (∥ b)", "relative_intensity": 0, "raman_active": true, "kinetic_energy": "O 50%, K 39%"}, {"frequency_cm-1": 98, "symmetry": "B1 (∥ a)", "relative_intensity": 0, "raman_active": true, "kinetic_energy": "O 44%, K 36%, F 17%"}, {"frequency_cm-1": 103, "symmetry": "B1 (∥ a)", "relative_intensity": 4, "raman_active": true, "kinetic_energy": "O 77%", "motion": "shifts NO₃ groups"}, {"frequency_cm-1": 103, "symmetry": "B2 (∥ b)", "relative_intensity": 0, "raman_active": true, "kinetic_energy": "K 58%, O 35%"}, {"frequency_cm-1": 106, "symmetry": "A1 (∥ c)", "relative_intensity": 3, "raman_active": true, "kinetic_energy": "O 44%, K 34%"}, {"frequency_cm-1": 109, "symmetry": "B2 (∥ b)", "relative_intensity": 0, "raman_active": true, "kinetic_energy": "O 47%, K 35%"}, {"frequency_cm-1": 110, "symmetry": "A2", "relative_intensity": null, "raman_active": true, "kinetic_energy": "O 50%, K 39%"}, {"frequency_cm-1": 115, "symmetry": "A1 (∥ c)", "relative_intensity": 0, "raman_active": true, "kinetic_energy": "O 45%, K 41%"}, {"frequency_cm-1": 116, "symmetry": "B2 (∥ b)", "relative_intensity": 1, "raman_active": true, "kinetic_energy": "K 48%, O 39%"}, {"frequency_cm-1": 119, "symmetry": "B1 (∥ a)", "relative_intensity": 2, "raman_active": true, "kinetic_energy": "O 48%, K 38%"}, {"frequency_cm-1": 119, "symmetry": "A2", "relative_intensity": null, "raman_active": true, "kinetic_energy": "O 65%, K 27%"}, {"frequency_cm-1": 121, "symmetry": "A2", "relative_intensity": null, "raman_active": true, "kinetic_energy": "K 63%, O 18%"}, {"frequency_cm-1": 124, "symmetry": "A1 (∥ c)", "relative_intensity": 1, "raman_active": true, "kinetic_energy": "K 48%, O 39%"}, {"frequency_cm-1": 126, "symmetry": "A1 (∥ c)", "relative_intensity": 0, "raman_active": true, "kinetic_energy": "O 71%, K 20%"}, {"frequency_cm-1": 126, "symmetry": "B2 (∥ b)", "relative_intensity": 0, "raman_active": true, "kinetic_energy": "O 65%, K 24%"}, {"frequency_cm-1": 127, "symmetry": "B2 (∥ b)", "relative_intensity": 0, "raman_active": true, "kinetic_energy": "O 43%, K 39%"}, {"frequency_cm-1": 132, "symmetry": "A1 (∥ c)", "relative_intensity": 1, "raman_active": true, "kinetic_energy": "K 61%, O 22%"}, {"frequency_cm-1": 134, "symmetry": "B1 (∥ a)", "relative_intensity": 0, "raman_active": true, "kinetic_energy": "K 46%, O 26%, F 17%"}, {"frequency_cm-1": 139, "symmetry": "A2", "relative_intensity": null, "raman_active": true, "kinetic_energy": "K 47%, O 41%"}, {"frequency_cm-1": 141, "symmetry": "B2 (∥ b)", "relative_intensity": 3, "raman_active": true, "kinetic_energy": "K 55%, O 32%"}, {"frequency_cm-1": 142, "symmetry": "A1 (∥ c)", "relative_intensity": 4, "raman_active": true, "kinetic_energy": "K 54%, O 39%"}, {"frequency_cm-1": 145, "symmetry": "B2 (∥ b)", "relative_intensity": 1, "raman_active": true, "kinetic_energy": "O 54%, K 32%"}, {"frequency_cm-1": 146, "symmetry": "B1 (∥ a)", "relative_intensity": 2, "raman_active": true, "kinetic_energy": "K 75%, O 24%"}, {"frequency_cm-1": 146, "symmetry": "B1 (∥ a)", "relative_intensity": 4, "raman_active": true, "kinetic_energy": "O 79%", "motion": "turns NO₃ groups"}, {"frequency_cm-1": 147, "symmetry": "A2", "relative_intensity": null, "raman_active": true, "kinetic_energy": "O 80%", "motion": "turns NO₃ groups"}, {"frequency_cm-1": 148, "symmetry": "A1 (∥ c)", "relative_intensity": 0, "raman_active": true, "kinetic_energy": "O 54%, K 19%"}, {"frequency_cm-1": 151, "symmetry": "A1 (∥ c)", "relative_intensity": 1, "raman_active": true, "kinetic_energy": "O 53%, K 25%"}, {"frequency_cm-1": 154, "symmetry": "B2 (∥ b)", "relative_intensity": 3, "raman_active": true, "kinetic_energy": "O 46%, K 43%"}, {"frequency_cm-1": 158, "symmetry": "A1 (∥ c)", "relative_intensity": 0, "raman_active": true, "kinetic_energy": "O 51%, K 37%"}, {"frequency_cm-1": 163, "symmetry": "A2", "relative_intensity": null, "raman_active": true, "kinetic_energy": "O 57%, K 32%"}, {"frequency_cm-1": 165, "symmetry": "A2", "relative_intensity": null, "raman_active": true, "kinetic_energy": "O 73%, F 17%", "motion": "turns NO₃ groups"}, {"frequency_cm-1": 166, "symmetry": "A1 (∥ c)", "relative_intensity": 1, "raman_active": true, "kinetic_energy": "O 43%, F 39%"}, {"frequency_cm-1": 170, "symmetry": "B2 (∥ b)", "relative_intensity": 0, "raman_active": true, "kinetic_energy": "K 41%, O 36%"}, {"frequency_cm-1": 172, "symmetry": "A2", "relative_intensity": null, "raman_active": true, "kinetic_energy": "F 73%"}, {"frequency_cm-1": 174, "symmetry": "B2 (∥ b)", "relative_intensity": 1, "raman_active": true, "kinetic_energy": "O 48%, F 38%"}, {"frequency_cm-1": 174, "symmetry": "B1 (∥ a)", "relative_intensity": 2, "raman_active": true, "kinetic_energy": "O 44%, K 34%"}, {"frequency_cm-1": 175, "symmetry": "B1 (∥ a)", "relative_intensity": 0, "raman_active": true, "kinetic_energy": "F 59%, O 29%"}, {"frequency_cm-1": 182, "symmetry": "B1 (∥ a)", "relative_intensity": 0, "raman_active": true, "kinetic_energy": "O 59%, K 17%, F 17%"}, {"frequency_cm-1": 203, "symmetry": "A1 (∥ c)", "relative_intensity": 0, "raman_active": true, "kinetic_energy": "O 68%"}, {"frequency_cm-1": 203, "symmetry": "B2 (∥ b)", "relative_intensity": 2, "raman_active": true, "kinetic_energy": "O 61%"}, {"frequency_cm-1": 212, "symmetry": "A2", "relative_intensity": null, "raman_active": true, "kinetic_energy": "F 56%, O 31%"}, {"frequency_cm-1": 213, "symmetry": "B1 (∥ a)", "relative_intensity": 5, "raman_active": true, "kinetic_energy": "F 50%, O 35%"}, {"frequency_cm-1": 262, "symmetry": "A1 (∥ c)", "relative_intensity": 0, "raman_active": true, "kinetic_energy": "F 90%"}, {"frequency_cm-1": 263, "symmetry": "B2 (∥ b)", "relative_intensity": 2, "raman_active": true, "kinetic_energy": "F 90%"}, {"frequency_cm-1": 266, "symmetry": "A2", "relative_intensity": null, "raman_active": true, "kinetic_energy": "F 86%"}, {"frequency_cm-1": 270, "symmetry": "B1 (∥ a)", "relative_intensity": 3, "raman_active": true, "kinetic_energy": "F 84%"}, {"frequency_cm-1": 291, "symmetry": "A1 (∥ c)", "relative_intensity": 3, "raman_active": true, "kinetic_energy": "F 88%"}, {"frequency_cm-1": 297, "symmetry": "B2 (∥ b)", "relative_intensity": 0, "raman_active": true, "kinetic_energy": "F 86%"}, {"frequency_cm-1": 471, "symmetry": "B1 (∥ a)", "relative_intensity": 18, "raman_active": true, "kinetic_energy": "F 91%", "motion": "stretches Sb–F"}, {"frequency_cm-1": 479, "symmetry": "A2", "relative_intensity": null, "raman_active": true, "kinetic_energy": "F 90%", "motion": "stretches Sb–F"}, {"frequency_cm-1": 492, "symmetry": "B2 (∥ b)", "relative_intensity": 16, "raman_active": true, "kinetic_energy": "F 88%", "motion": "stretches Sb–F"}, {"frequency_cm-1": 504, "symmetry": "A1 (∥ c)", "relative_intensity": 0, "raman_active": true, "kinetic_energy": "F 87%", "motion": "stretches Sb–F"}, {"frequency_cm-1": 548, "symmetry": "A1 (∥ c)", "relative_intensity": 14, "raman_active": true, "kinetic_energy": "F 85%", "motion": "stretches Sb–F"}, {"frequency_cm-1": 562, "symmetry": "B2 (∥ b)", "relative_intensity": 0, "raman_active": true, "kinetic_energy": "F 85%", "motion": "stretches Sb–F"}, {"frequency_cm-1": 719, "symmetry": "B2 (∥ b)", "relative_intensity": 0, "raman_active": true, "kinetic_energy": "O 93%", "motion": "bends NO₃ groups"}, {"frequency_cm-1": 719, "symmetry": "A1 (∥ c)", "relative_intensity": 0, "raman_active": true, "kinetic_energy": "O 93%", "motion": "bends NO₃ groups"}, {"frequency_cm-1": 722, "symmetry": "A2", "relative_intensity": null, "raman_active": true, "kinetic_energy": "O 93%", "motion": "bends NO₃ groups"}, {"frequency_cm-1": 722, "symmetry": "B1 (∥ a)", "relative_intensity": 0, "raman_active": true, "kinetic_energy": "O 93%", "motion": "bends NO₃ groups"}, {"frequency_cm-1": 722, "symmetry": "A1 (∥ c)", "relative_intensity": 0, "raman_active": true, "kinetic_energy": "O 94%", "motion": "bends NO₃ groups"}, {"frequency_cm-1": 723, "symmetry": "B2 (∥ b)", "relative_intensity": 0, "raman_active": true, "kinetic_energy": "O 94%", "motion": "bends NO₃ groups"}, {"frequency_cm-1": 730, "symmetry": "A2", "relative_intensity": null, "raman_active": true, "kinetic_energy": "O 93%", "motion": "bends NO₃ groups"}, {"frequency_cm-1": 730, "symmetry": "B1 (∥ a)", "relative_intensity": 0, "raman_active": true, "kinetic_energy": "O 93%", "motion": "bends NO₃ groups"}, {"frequency_cm-1": 733, "symmetry": "A2", "relative_intensity": null, "raman_active": true, "kinetic_energy": "O 94%", "motion": "bends NO₃ groups"}, {"frequency_cm-1": 734, "symmetry": "B1 (∥ a)", "relative_intensity": 0, "raman_active": true, "kinetic_energy": "O 94%", "motion": "bends NO₃ groups"}, {"frequency_cm-1": 737, "symmetry": "B2 (∥ b)", "relative_intensity": 0, "raman_active": true, "kinetic_energy": "O 94%", "motion": "bends NO₃ groups"}, {"frequency_cm-1": 737, "symmetry": "A1 (∥ c)", "relative_intensity": 0, "raman_active": true, "kinetic_energy": "O 93%", "motion": "bends NO₃ groups"}, {"frequency_cm-1": 820, "symmetry": "B1 (∥ a)", "relative_intensity": 0, "raman_active": true, "kinetic_energy": "N 77%, O 23%", "motion": "bends NO₃ groups"}, {"frequency_cm-1": 820, "symmetry": "A1 (∥ c)", "relative_intensity": 1, "raman_active": true, "kinetic_energy": "N 77%, O 23%", "motion": "bends NO₃ groups"}, {"frequency_cm-1": 821, "symmetry": "A2", "relative_intensity": null, "raman_active": true, "kinetic_energy": "N 77%, O 23%", "motion": "bends NO₃ groups"}, {"frequency_cm-1": 821, "symmetry": "B2 (∥ b)", "relative_intensity": 1, "raman_active": true, "kinetic_energy": "N 77%, O 23%", "motion": "bends NO₃ groups"}, {"frequency_cm-1": 828, "symmetry": "A1 (∥ c)", "relative_intensity": 0, "raman_active": true, "kinetic_energy": "N 78%, O 22%", "motion": "bends NO₃ groups"}, {"frequency_cm-1": 828, "symmetry": "B2 (∥ b)", "relative_intensity": 0, "raman_active": true, "kinetic_energy": "N 78%, O 22%", "motion": "bends NO₃ groups"}, {"frequency_cm-1": 1072, "symmetry": "A2", "relative_intensity": null, "raman_active": true, "kinetic_energy": "O 97%", "motion": "stretches N–O symmetrically"}, {"frequency_cm-1": 1073, "symmetry": "B2 (∥ b)", "relative_intensity": 0, "raman_active": true, "kinetic_energy": "O 97%", "motion": "stretches N–O symmetrically"}, {"frequency_cm-1": 1073, "symmetry": "B1 (∥ a)", "relative_intensity": 4, "raman_active": true, "kinetic_energy": "O 97%", "motion": "stretches N–O symmetrically"}, {"frequency_cm-1": 1073, "symmetry": "A1 (∥ c)", "relative_intensity": 0, "raman_active": true, "kinetic_energy": "O 98%", "motion": "stretches N–O symmetrically"}, {"frequency_cm-1": 1090, "symmetry": "A1 (∥ c)", "relative_intensity": 0, "raman_active": true, "kinetic_energy": "O 100%", "motion": "stretches N–O symmetrically"}, {"frequency_cm-1": 1090, "symmetry": "B2 (∥ b)", "relative_intensity": 0, "raman_active": true, "kinetic_energy": "O 100%", "motion": "stretches N–O symmetrically"}, {"frequency_cm-1": 1332, "symmetry": "B1 (∥ a)", "relative_intensity": 100, "raman_active": true, "kinetic_energy": "N 70%, O 30%", "motion": "stretches N–O antisymmetrically"}, {"frequency_cm-1": 1345, "symmetry": "A2", "relative_intensity": null, "raman_active": true, "kinetic_energy": "N 70%, O 30%", "motion": "stretches N–O antisymmetrically"}, {"frequency_cm-1": 1353, "symmetry": "A1 (∥ c)", "relative_intensity": 22, "raman_active": true, "kinetic_energy": "N 69%, O 30%", "motion": "stretches N–O antisymmetrically"}, {"frequency_cm-1": 1353, "symmetry": "B2 (∥ b)", "relative_intensity": 0, "raman_active": true, "kinetic_energy": "N 70%, O 30%", "motion": "stretches N–O antisymmetrically"}, {"frequency_cm-1": 1392, "symmetry": "A1 (∥ c)", "relative_intensity": 68, "raman_active": true, "kinetic_energy": "N 71%, O 29%", "motion": "stretches N–O antisymmetrically"}, {"frequency_cm-1": 1402, "symmetry": "B2 (∥ b)", "relative_intensity": 0, "raman_active": true, "kinetic_energy": "N 70%, O 30%", "motion": "stretches N–O antisymmetrically"}, {"frequency_cm-1": 1404, "symmetry": "B1 (∥ a)", "relative_intensity": 76, "raman_active": true, "kinetic_energy": "N 70%, O 30%", "motion": "stretches N–O antisymmetrically"}, {"frequency_cm-1": 1405, "symmetry": "A2", "relative_intensity": null, "raman_active": true, "kinetic_energy": "N 70%, O 30%", "motion": "stretches N–O antisymmetrically"}, {"frequency_cm-1": 1453, "symmetry": "B2 (∥ b)", "relative_intensity": 63, "raman_active": true, "kinetic_energy": "N 70%, O 30%", "motion": "stretches N–O antisymmetrically"}, {"frequency_cm-1": 1453, "symmetry": "B1 (∥ a)", "relative_intensity": 5, "raman_active": true, "kinetic_energy": "N 71%, O 29%", "motion": "stretches N–O antisymmetrically"}, {"frequency_cm-1": 1465, "symmetry": "A1 (∥ c)", "relative_intensity": 6, "raman_active": true, "kinetic_energy": "N 71%, O 29%", "motion": "stretches N–O antisymmetrically"}, {"frequency_cm-1": 1471, "symmetry": "A2", "relative_intensity": null, "raman_active": true, "kinetic_energy": "N 70%, O 30%", "motion": "stretches N–O antisymmetrically"}]}}, "structure": {"cell": {"a": 11.363, "b": 13.875, "c": 7.232}, "sites": [["K", "4a", 0, 0.0998, 0], ["K", "8b", 0.2074, 0.323, 0.2771], ["Sb", "4a", 0, 0.3658, 0.8442], ["N", "4a", 0, 0.2008, 0.4794], ["N", "8b", 0.2375, 0.0533, 0.2589], ["O", "4a", 0, 0.2188, 0.3091], ["O", "8b", 0.0955, 0.1935, 0.5641], ["O", "8b", 0.1493, 0.0003, 0.2518], ["O", "8b", 0.18, 0.4686, 0.8707], ["O", "8b", 0.2465, 0.1258, 0.1593], ["F", "4a", 0, 0.4214, 0.0904], ["F", "8b", 0.1148, 0.2724, 0.9477]], "relaxed_in": "r²SCAN", "starting_structure": "a calculated one from the Materials Project"}, "ground_state": {"method": "r²SCAN", "program": "dft", "energy_above_hull_meV_per_atom": 52, "magnetic_order": "none"}, "notes_on_the_results": {"notes": ["No line or strength counts as a value, since the structure is unstable.", "The Born charges, as means over directions and each element's atoms, are 1.26 for K, 3.43 for Sb, 1.87 for N, −1.06 for O and −1.08 for F. A line's dipole needn't follow from the mean Born charges, since their principal values run from 2.56 to 4.42 for Sb, from 0.06 to 3.09 for N, from −2.26 to −0.32 for O and from −1.98 to −0.61 for F.", "An imaginary frequency means that in r²SCAN the crystal would distort along that vibration. Moving the atoms along the vibration at 45i cm⁻¹ would lower the space group to P2_1."]}, "run_times": {"this_property": ["r²SCAN DFPT Γ-point phonons, permittivity and Born charges with their ground state (38 atoms, 16 k-points, further k-points of its own for the field's response): 4.2 min on 4 vCPUs (AMD EPYC 9R45)."]}}